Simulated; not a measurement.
{"film": "amorphous InGaZnO₄ (cooled at 3 K/ps)", "defect": "one added H", "method": "Plane-wave PAW DFT in VASP 6.6.1, with the potentials In_d, Ga_d_GW, Zn, O and H, at 450 eV, in a periodic amorphous cell of about 72 metal atoms, made self-consistent at the one k-point (¼, ¼, ¼). Each run begins with a rough one in PBEsol, which in a charged cell gives a BRMIX warning, as it starts from neutral atoms. Every run is a single point at a structure that r²SCAN relaxed in our DFT code, in a cell that a learned potential had quenched. A defect's structure is a minimum from a search about one site. It needn't be the lowest there, nor its charge the stable one. The cell has one defect for about 100 O, and a uniform background cancels any charge. Its O are matched to the perfect film's by the least movement, which also names any vacant site, and a distance from the defect is from the nearest of that site and its H. r²SCAN and LAK are meta-GGAs, and HSE06 is a screened hybrid. A quadrupole coupling, as NMR sees it, is C_Q = eQV_zz/h, where V_zz is the largest principal value in size of the electric field gradient at the nucleus, with the atoms at rest and no spin. η is that tensor's asymmetry, from 0 to 1, and near 1 the sign of C_Q means little. Q is 2.85783 for ²H, −25.58 for ¹⁷O, 772 for ¹¹⁵In, 107 for ⁷¹Ga and 122 for ⁶⁷Zn, in mb (Pyykkö, Mol. Phys. 116, 1328, 2018), the last good to 8%. The cores are frozen, so their polarisation is left out. The atoms described are any H, any hydroxyl's O, the nearest metal to any H on metal and, where electrons are trapped, the nearby metal or pair of metals whose spheres gain most s electrons in r²SCAN. Beside an H, those must also match the metals that hold the electrons in our DFT code. If that leaves no O or no metal, the most changed one is added, which is that within 4 Å whose 1s level the defect moves most, up or down. In, Ga and Zn count as bonded to O within 2.65, 2.35 and 2.5 Å, and to H within 2.45, 2.2 and 2.25, and H to O within 1.3.", "film's_making": "The film is modelled by 8 cubic, periodic and stoichiometric cells of 168 atoms, with no surface and no hydrogen of their own. A learned potential cooled each from a melt, at 3 K/ps from 1,900 to 700 K, at no pressure. r²SCAN relaxed the cells to zero pressure, though a cube keeps a shear stress of about 1 GPa, and aged them: it put a vacancy (neutral, and +2) or a proton at each O, or a hydride beside each metal atom, relaxed, undid that and relaxed again, and kept any form that was over 0.04 eV lower with no O–O or metal–metal bond. A wider search can still find lower ones. A sputtered or ALD film isn't made so, and its structure may differ.", "known_errors": "Against PySCF's r²SCAN with all electrons in 11 small molecules, the gradients at In, Ga and Zn were on average 10 to 12% too small with the usual potentials, and 2 to 4% with semicore ones, which free the next s and p shells. With either they were about 4% too small at O, and 3% too large at H. In four cells of amorphous InGaZnO₄, semicore potentials raised In's by 10%, Ga's by 9% and Zn's by 4%. No value here is corrected for that. In five defects' cells with the usual potentials, a cutoff of 600 eV or four k-points moved an element's in r²SCAN by under 1% on average. No larger cell was tried, and no second code has repeated a film.", "lab_check": "Against seven measured couplings of Zn, Ga and O in crystalline oxides and hydroxides, r²SCAN's median miss was 20%, which misses our bar of 15%, LAK's 20% and HSE06's 18%. r²SCAN's were 20 to 26% too small at three Ga, 43% at the one Zn, and up to 17% too large at three O. With semicore potentials, which we tried afterwards, its median miss was 18%. We found none at In or H, or in a film.", "series": "Quadrupole couplings: added H atoms in amorphous InGaZnO₄ (cooled at 3 K/ps)", "cell": {"name": "cell 4, site 88", "atoms_with_no_defect": "In24 Ga24 Zn24 O96", "side_Å": 12.76, "film's_density_g/cm³": 5.88}, "charge": "+1", "hydrogen_is": "a hydroxyl", "atoms_within_4_Å_of_the_defect_or_described_below,_by_their_numbers_in_this_cell,_xyz_in_Å": "H 168: 0.00 0.00 0.00; O 84: 0.35 0.84 0.36; O 136: -1.49 -0.55 -0.92; O 88: 1.58 -1.16 -0.52; Ga 47: 2.26 0.18 0.60; Ga 30: -1.07 1.63 1.35; In 11: -1.27 1.42 -1.81; Ga 40: -2.92 -0.77 0.26; Ga 33: -1.19 -2.18 -1.76; O 166: -2.61 0.53 1.48; O 87: -1.54 2.66 -0.08; Zn 62: -0.66 -2.61 1.67; O 130: 2.07 0.20 2.43; In 2: 1.70 -1.00 -2.56; O 129: 0.22 0.59 -3.25; O 100: -0.69 -3.27 -0.32; O 89: -0.62 1.84 3.08; O 97: 3.26 1.71 0.14; O 138: -0.76 -1.47 3.30; O 96: 1.78 3.11 -1.38; O 153: 0.03 -2.28 -3.11; O 126: -2.80 -2.36 1.20; O 134: 1.63 -2.93 1.91; In 20: 2.65 -2.91 -0.03", "nuclei": [{"nucleus": "²H of atom 168", "is": "a hydroxyl's H", "neighbours_(and_how_many_O_each_metal_has)": "nearest O at 0.978 and 1.84 Å; its O has Ga at 1.90 Å (4 O), Ga at 2.03 Å (5 O)", "C_Q_MHz": {"r²SCAN": 0.247, "LAK": 0.245, "HSE06": 0.249}, "η": {"r²SCAN": 0.05, "LAK": 0.05, "HSE06": 0.04}}, {"nucleus": "¹⁷O of atom 84", "is": "a hydroxyl's O", "neighbours_(and_how_many_O_each_metal_has)": "Ga at 1.90 Å (4 O), Ga at 2.03 Å (5 O); H at 0.978 Å", "from_the_defect_Å": 0.98, "in_the_perfect_film": "Ga at 1.82 Å (4 O), Ga at 1.86 Å (4 O), In at 2.23 Å (6 O)", "moved_from_there_Å": 0.49, "in_the_perfect_film_in_r²SCAN": {"C_Q_MHz": 5.38, "η": 0.38}, "C_Q_MHz": {"r²SCAN": 5.44, "LAK": 5.36, "HSE06": 5.59}, "η": {"r²SCAN": 0.71, "LAK": 0.84, "HSE06": 0.68}}, {"nucleus": "¹¹⁵In of atom 11", "is": "the most changed metal within 4 Å", "neighbours": "O at 2.14, 2.14, 2.17, 2.20 and 2.23 Å; nearest metal Zn at 3.13 Å", "from_the_defect_Å": 2.63, "in_the_perfect_film": "O at 2.14, 2.16, 2.20, 2.23, 2.27 and 2.35 Å; nearest metal Ga at 2.96 Å", "moved_from_there_Å": 0.22, "in_the_perfect_film_in_r²SCAN": {"C_Q_MHz": 155, "η": 0.8}, "C_Q_MHz": {"r²SCAN": 204, "LAK": 203, "HSE06": 214}, "η": {"r²SCAN": 0.43, "LAK": 0.43, "HSE06": 0.42}}], "other_atoms_within_4_Å": {"columns": "the atom (and its neighbours), its distance from the defect in Å, C_Q in MHz in the perfect film in r²SCAN, the same here in r²SCAN, LAK and HSE06, and η here in r²SCAN", "rows": ["O 136 (InGa2) 1.84 6.19 5.04 4.76 5.21 0.04", "O 88 (In2Ga) 2.03 5.12 4.36 4.14 4.48 0.52", "Ga 47 (5 O, was 4 O) 2.34 11.3 21.0 21.6 21.9 0.79", "Ga 30 (4 O) 2.37 -25.0 -28.8 -28.9 -30.2 0.47", "Ga 40 (4 O) 3.03 10.8 -11.9 -11.8 -12.3 0.58", "Ga 33 (4 O) 3.04 -15.0 -15.7 -15.8 -16.4 0.37", "O 166 (Ga2Zn) 3.04 5.47 5.32 4.97 5.51 0.25", "O 87 (In2Ga) 3.08 5.29 6.00 5.54 6.27 0.19", "Zn 62 (5 O) 3.17 -20.0 -20.9 -21.4 -21.8 0.56", "O 130 (In2GaZn) 3.19 -2.27 2.97 2.76 3.10 0.73", "In 2 (6 O) 3.23 -226 238 236 250 0.94", "O 129 (In3Zn) 3.31 -2.29 2.37 -2.31 2.50 0.99", "O 100 (In2GaZn) 3.35 2.10 2.15 2.05 2.16 0.27", "O 89 (InGaZn) 3.64 5.70 5.69 5.36 5.86 0.46", "O 97 (Ga3Zn) 3.68 -2.76 -3.41 -3.31 -3.52 0.82", "O 138 (In2Zn) 3.69 5.96 5.98 5.63 6.21 0.21", "O 96 (Ga3) 3.84 5.16 4.71 4.33 4.94 0.34", "O 153 (In3Ga) 3.85 4.27 4.27 4.03 4.43 0.43", "O 126 (In2GaZn) 3.86 -2.49 -2.64 -2.48 -2.78 0.47", "O 134 (In2GaZn) 3.86 -2.53 2.47 2.29 2.65 0.98", "In 20 (6 O) 3.93 -252 -252 -250 -267 0.32"]}, "run_times": ["r²SCAN ground state, with core levels and field gradients, in VASP, 2 runs (168 to 169 atoms): 926 to 1,083 s each on 16 vCPUs (AMD EPYC).", "LAK ground state, with core levels and field gradients, in VASP (169 atoms): 883 s on 16 vCPUs (AMD EPYC).", "HSE06 ground state, with core levels and field gradients, in VASP (169 atoms): 3,683 s on 16 vCPUs (AMD EPYC)."]}